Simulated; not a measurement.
{"formula": "Ca3Pt7Si2", "space_group": "R-3m", "property": "optical response and colour of a metal", "method": {"name": "r²SCAN", "program": "dft", "known_error": "In our tests on 21 metals, its reflectance near 633 nm missed the measured one by 4 percentage points in the median, but by 19 to 28 in copper, TiN and AuAl₂, and in an earlier test by 38 in VN."}, "notes": ["The spectrum is that of independent particles, without local fields or spin–orbit coupling. The free electrons' damping isn't calculated, but taken as 0.1 eV. The transitions between bands are smeared by 0.1 eV, and their lifetimes, which would smooth peaks and dips, are left out.", "A reflectance is a flat surface's at normal incidence, and the colour is that of its mirror reflection in daylight. They and ε are means over polarisations. The film is free-standing and has that mean ε, and the sunlight is AM1.5G. The sphere is far smaller than the wavelength, and a value for a range is a mean over photon energy.", "The lowest plasmon is taken as the first energy at which ε₁ rises through zero with an ε₂ under 2, or under 5 if that zero is sharp."], "structure": {"cell": {"a": 5.545, "c": 24.317}, "sites": [["Ca", "3a", 0, 0, 0], ["Ca", "6c", 0, 0, 0.1419], ["Pt", "3b", 0, 0, 0.5], ["Pt", "18h", 0.1672, 0.8328, 0.2594], ["Si", "6c", 0, 0, 0.3325]], "relaxed_in": "r²SCAN", "starting_structure": "a guess, made by putting other elements into another crystal's structure, and relaxing or resizing it with learned potentials"}, "values": {"unscreened_plasma_energy_of_free_electrons_eV": 4.56, "least_unscreened_plasma_energy_over_polarisations_eV": 3.48, "polarisation_of_plasmon_and_onset": "along c", "lowest_plasmon_eV": null, "interband_onset_eV": null, "reflectance_percent": {"450 nm": 51, "550 nm": 58, "633 nm": 60, "650 nm": 61}, "permittivity_at_633_nm": {"ε1": -6.4, "ε2": 13}, "interband_ε2": {"0.5 eV": 61, "0.75 eV": 50, "1 eV": 46, "1.25 eV": 33, "1.5 eV": 23, "2 eV": 13, "3 eV": 9.2, "5 eV": 5.5}, "plasmonic_quality_−ε1/ε2_at_633_nm": 0.5, "colour_CIELAB": {"L*": 81, "a*": -1, "b*": 6, "C*": 6}, "sunlight_absorbed_by_an_opaque_piece_percent": 36, "daylight_through_a_10_nm_film_percent": 33, "width_of_hyperbolic_range_eV": 0.0, "absorption_of_a_small_sphere_in_water_um2_per_um3": {"400 to 700 nm": 22, "700 to 1350 nm": 4.3}, "mean_interband_ε2_from_800_to_2500_nm": 41}, "ground_state": {"method": "r²SCAN", "program": "dft", "energy_above_hull_meV_per_atom": 16, "magnetic_order": "none"}, "notes_on_the_results": {"notes": ["The free electrons' plasma energy is 4.56 eV (3.5 across c and 6.2 along c). The plasmon is given for light polarised along c, where the crystal conducts best. That polarisation's ε₁ first rises through zero at 4.37 eV, but with an ε₂ of 5.0 that is too damped to count as a plasmon. With such a loss a zero counts only if its width is under a fifth of its energy, and this one's width is more than that energy. That polarisation has no plasmon up to 24 eV.", "For light polarised along c, the ε₂ of the transitions between bands is already over 1 at 0.3 eV, the lowest energy that is looked at, so no onset is given.", "At 633 nm, by axis, ε is −1.1 + 15i across c and −17 + 9.0i along c. Depending on the polarisation, it reflects 50% across c and 81% along c, a contrast of 31 points.", "The absorption of a small sphere of it in water has no strong, clear peak between 0.5 and 5 eV, but rises to 55 μm² per μm³ by 5 eV. The sphere's plasmon needs ε₁ near −3.5 and a small ε₂.", "From 7.68 eV to 8 eV, the highest that is looked at, ε₁ is negative for one polarisation and positive for another, and that is the widest of several such stretches. But to count as hyperbolic it has to be larger in size than ε₂ in both, and no such range is 0.05 eV wide. Within that stretch it comes nearest at 7.84 eV, where ε is 0.46 + 4.5i across c and −0.20 + 4.3i along c."]}, "run_times": {"this_property": ["r²SCAN single point with independent-particle optics (12 atoms, 320 k-points, 197 bands, k·p interpolation between the k-points): 2.7 min on 4 vCPUs (AMD EPYC)."]}}